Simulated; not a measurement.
{"formula": "CsVOF3", "space_group": "Pbam", "property": "electric field gradients and quadrupole couplings", "method": {"name": "r²SCAN+U (U = 1 eV on V)", "program": "dft", "known_error": "In our tests on 74 crystals, none a known magnet or with a U, 83 quadrupole couplings lay typically 10% from the measured ones, but small ones can be far off, and in four salts with nearly degenerate d orbitals Fe's Mössbauer splittings were mostly 1.6 to 3 times too large."}, "notes": ["The gradients are for atoms at rest. Vzz is the tensor's principal value of largest size. A coupling is the size of eQVzz/h, for the isotope's tabulated quadrupole moment Q (Stone, IAEA, INDC(NDS)-0833, 2021). A site's number counts its element's sites in the structure's order.", "The gradients are those of the magnetic state, whose order, uneven filling of the orbitals or slight distortion can give a site a gradient or an asymmetry that the structure's symmetry forbids. Where it makes a site's atoms differ, the largest is given. An NQR line leaves out the hyperfine field of that order, which would split it.", "The remaining notes are on the crystal's structure and ground state.", "In our tests on five chlorides and bromides, the gap in r²SCAN with a U was up to 1.5 eV too narrow. We have tested no fluoride, whose gap may be several eV too narrow.", "r²SCAN+U can choose the wrong magnetic order, or give one to a crystal that really has none.", "A U can give moments to a compound with one d electron that really has none, as it does the metal SrVO₃, and VO₂, whose ions really pair."], "caution": "The crystal's structure or ground state is in some doubt; see the notes after the results.", "structure": {"cell": {"a": 9.118, "b": 11.584, "c": 3.909}, "sites": [["Cs", "4g", 0.007, 0.1981, 0], ["V", "4h", 0.1777, 0.5317, 0.5], ["O", "4h", 0.165, 0.9703, 0.5], ["F", "4g", 0.1517, 0.5455, 0], ["F", "4h", 0.0451, 0.3999, 0.5], ["F", "4h", 0.2245, 0.6898, 0.5]], "relaxed_in": "r²SCAN+U (U = 1 eV on V)", "starting_structure": "a measured one from the Crystallography Open Database"}, "values": {"sites": {"Cs": {"Vzz_1e21_V_per_m2": 1.66, "asymmetry": 0.64, "isotope": "133Cs", "quadrupole_coupling_size_MHz": 0.138, "highest_NQR_line_MHz": 0.028}, "V": {"Vzz_1e21_V_per_m2": -4.64, "asymmetry": 0.21, "Vzz_axis": "at 89° to its shortest bond (to O)", "isotope": "51V", "quadrupole_coupling_size_MHz": 5.83, "highest_NQR_line_MHz": 1.24}, "O": {"Vzz_1e21_V_per_m2": -2.4, "asymmetry": 0.51, "isotope": "17O", "quadrupole_coupling_size_MHz": 1.49, "highest_NQR_line_MHz": 0.426}, "F1": {"Vzz_1e21_V_per_m2": 12.0, "asymmetry": 0.2}, "F2": {"Vzz_1e21_V_per_m2": 6.21, "asymmetry": 0.76}, "F3": {"Vzz_1e21_V_per_m2": 7.22, "asymmetry": 0.34}}}, "ground_state": {"method": "r²SCAN+U", "program": "dft", "energy_above_hull_meV_per_atom": 0, "magnetic_order": "antiferromagnetic"}, "notes_on_the_results": {"notes": ["By Löwdin's projections, V's d orbitals hold 3.14 electrons, and dxy + dx²−y² − (dxz + dyz)/2 − dz² is −0.18, with z along the axis of Vzz. These counts move charge from anions to cations, so they compare only between sites with like neighbours, and to about 0.03 electron. A positive imbalance makes Vzz more positive, but uneven p orbitals, which aren't counted, often outweigh it.", "The remaining notes are on the crystal's structure and ground state.", "The electrons with a U may settle in several states, and this is the lowest that a search found in this cell."]}, "run_times": {"this_property": ["r²SCAN+U single point with electric field gradients (48 atoms, 48 k-points, spin-polarised): 55 s on 16 vCPUs (AMD EPYC).", "r²SCAN+U single point (48 atoms, 48 k-points, spin-polarised): 89 s on 16 vCPUs (AMD EPYC).", "Together these used 38 vCPU-minutes."]}}